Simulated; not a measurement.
{"formula": "Tl2PrNdS4", "space_group": "P2/m", "property": "electric field gradients and quadrupole couplings", "method": {"name": "r²SCAN+rVV10", "program": "our DFT code", "known_error": "In our tests on 74 crystals, 83 quadrupole couplings of various elements lay typically 10% from the measured ones, and within 25% four times in five, though small ones can be far off."}, "notes": ["The gradients are for atoms at rest. Vzz is the tensor's principal value of largest size. A coupling is the size of eQVzz/h, for the isotope's tabulated quadrupole moment Q (Stone, IAEA, INDC(NDS)-0833, 2021). A site's number counts its element's sites in the structure's order.", "Spin–orbit coupling is left out, which can move the gradients at and beside Tl. In our tests it moved some heavy elements' by next to nothing, and Bi's in Bi₂Se₃ by over half.", "We haven't compared a gradient at Tl1 and Tl2 with measurement, so the known error doesn't cover it.", "Any hyperfine field from the 4f moments of Pr and Nd is left out.", "The remaining notes are on the crystal's structure and ground state.", "Pr and Nd are calculated as trivalent, with their 4f electrons held in the core, so those moments and levels are left out. Their PAW files are pslibrary's, regenerated with an added f projector that was set by agreement with VASP.", "The gap in r²SCAN+rVV10 is typically 20 to 30% too narrow, by our tests.", "The ground state's values with spin–orbit coupling are our DFT code's without it, plus the changes that VASP finds in r²SCAN, since our DFT code can't add it with our PAW files that hold 4f electrons in the core."], "values": {"sites": {"Tl1": {"Vzz_1e21_V_per_m2": -5.71, "asymmetry": 0.01}, "Tl2": {"Vzz_1e21_V_per_m2": -5.89, "asymmetry": 0.01}, "Pr": {"Vzz_1e21_V_per_m2": null}, "Nd": {"Vzz_1e21_V_per_m2": null}, "S1": {"Vzz_1e21_V_per_m2": 1.01, "asymmetry": 0.15, "Vzz_axis": "at 55° to its shortest bond (to Nd)", "isotope": "33S", "quadrupole_coupling_size_MHz": 1.7, "highest_NQR_line_MHz": 0.854}, "S2": {"Vzz_1e21_V_per_m2": 0.92, "asymmetry": 0.17, "Vzz_axis": "at 56° to its shortest bond (to Nd)", "isotope": "33S", "quadrupole_coupling_size_MHz": 1.55, "highest_NQR_line_MHz": 0.78}}}, "structure": {"cell": {"a": 7.212, "b": 4.164, "c": 7.804, "beta": 107.94}, "sites": [["Tl", "1a", 0, 0, 0], ["Tl", "1e", 0.5, 0.5, 0], ["Pr", "1f", 0, 0.5, 0.5], ["Nd", "1g", 0.5, 0, 0.5], ["S", "2m", 0.2382, 0, 0.7088], ["S", "2n", 0.2659, 0.5, 0.2921]], "relaxed_in": "r²SCAN+rVV10", "starting_structure": "a calculated one from the Alexandria database"}, "ground_state": {"method": "r²SCAN+rVV10", "program": "our DFT code", "energy_above_hull_meV_per_atom": 0, "magnetic_order_without_4f_moments": "none"}, "notes_on_the_results": {"notes": ["In 10²¹ V/m², Vzz comes out as +3.82 (asymmetry 0.10) at Pr and +3.56 (asymmetry 0.09) at Nd. That isn't given as a value, since the 4f electrons are frozen as a round shell, which leaves out their own gradient.", "By Löwdin's projections, S1's p orbital along the axis of Vzz holds 1.56 electrons, and the two across it 1.60 each on average; S2's p orbital along the axis of Vzz holds 1.57 electrons, and the two across it 1.60 each on average. These counts move charge from anions to cations, so they compare only between sites with like neighbours, and to about 0.03 electron. In our tests an imbalance of under 0.2 electron followed the gradient poorly."]}, "run_times": {"this_property": ["Our DFT code, r²SCAN+rVV10 single point with electric field gradients (8 atoms, 168 k-points): 22 s on 4 vCPUs (Intel Xeon).", "Our DFT code, r²SCAN+rVV10 single point (8 atoms, 168 k-points): 21 s on 4 vCPUs (Intel Xeon).", "Together these used 2.9 vCPU-minutes."]}}